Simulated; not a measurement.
{"material": "amorphous Si₅₀K₃₀P₁₅Na₅ oxide", "nominal_atomic_percent": {"K": 11.76, "Na": 1.96, "O": 60.78, "P": 5.88, "Si": 19.61}, "how_its_cells_were_made": "The learned potential PET-MAD-S 1.6 cooled 6 melts of about 102 atoms (starting temperature 3800 to 4200 K) at 83 to 93 K/ps, with its pressure corrected to DFT's, to 45% of their starting temperature, and then to 300 K in a few ps. VASP, in r²SCAN+rVV10 without spin, then relaxed each glass's atoms and volume at 0 K. Springs kept the hot anions from pairing. So fast a quench leaves more disorder than a real glass has, and the composition may really crystallise or unmix.", "cell": "Number 6 of 6. One cell's values scatter about the glass's.", "atoms_in_the_cell": {"K": 12, "Na": 2, "O": 62, "P": 6, "Si": 20}, "structure": {"method": "A learned potential's quench, last relaxed in r²SCAN+rVV10 by our DFT code.", "cubic_cell_side_angstrom": 11.7, "positions_angstrom": {"K": [[9.65, 8.72, 5.84], [6.16, 4.42, 9.57], [2.05, 7.16, 9.83], [10.23, 8.2, 11.03], [8.94, 3.1, 1.43], [6.19, 7.05, 6.71], [3.04, 8.55, 6.43], [8.16, 10.07, 1.58], [0.85, 4.04, 1.22], [11.62, 1.19, 10.81], [7.91, 6.23, 1.93], [4.35, 3.67, 1.92]], "Na": [[6.81, 10.71, 4.83], [4.42, 9.9, 10.55]], "O": [[9.14, 10.76, 4.13], [4.36, 9.98, 1.36], [3.15, 4.45, 9.12], [4.75, 1.96, 6.83], [7.06, 4.81, 5.36], [8.37, 1.04, 6.82], [5.57, 7.61, 1.61], [2.64, 11.65, 10.3], [7.21, 9.5, 6.68], [9.61, 0.64, 2.18], [4.27, 4.45, 6.67], [11.5, 11.68, 3.7], [4.57, 11.38, 5.52], [5.69, 9.28, 3.65], [10.57, 9.12, 1.67], [5.68, 11.38, 7.9], [4.87, 0.59, 0.15], [7.03, 6.86, 9.25], [2.43, 2.61, 11.22], [9.61, 7.72, 8.57], [6.34, 9.32, 9.26], [8.61, 5.83, 7.2], [9.82, 1.25, 8.93], [3.24, 1.8, 4.71], [0.35, 1.28, 6.71], [0.66, 10.47, 5.94], [2.43, 5.74, 2.47], [2.71, 0.58, 1.02], [7.23, 2.24, 4.83], [9.44, 5.81, 4.76], [11.01, 7.01, 3.23], [9.2, 3.47, 6.09], [1.21, 7.82, 1.6], [2.39, 11.07, 4.01], [4.91, 3.49, 4.56], [3.28, 7.13, 0.53], [4.59, 0.36, 2.94], [0.04, 3.83, 7.23], [1.59, 2.34, 8.79], [11.68, 5.91, 10.77], [2.32, 3.12, 6.38], [8.16, 11.08, 8.64], [4.13, 1.96, 9.79], [9.29, 5.6, 11.59], [10.69, 3.58, 11.0], [3.07, 0.06, 7.63], [6.85, 3.98, 2.81], [1.89, 5.78, 7.13], [0.61, 9.15, 3.77], [2.85, 9.43, 8.92], [5.33, 5.32, 0.17], [4.09, 6.71, 8.05], [0.33, 5.36, 5.02], [0.76, 11.07, 8.55], [9.84, 5.16, 9.18], [5.24, 7.8, 10.74], [11.05, 6.3, 7.24], [9.78, 1.44, 4.58], [3.36, 8.07, 2.87], [7.63, 8.44, 11.22], [10.21, 11.12, 7.21], [10.67, 4.36, 2.87]], "P": [[9.17, 0.35, 7.98], [2.55, 7.11, 1.93], [9.93, 0.21, 3.57], [6.71, 8.01, 10.12], [9.77, 6.32, 8.16], [10.43, 5.05, 10.78]], "Si": [[4.83, 8.8, 2.46], [4.94, 6.81, 0.32], [0.12, 11.45, 7.12], [3.68, 0.34, 4.3], [1.1, 2.6, 7.26], [3.39, 1.15, 11.17], [2.38, 10.92, 8.86], [4.12, 11.6, 1.46], [0.87, 10.62, 4.31], [8.6, 4.95, 5.81], [8.65, 2.05, 5.55], [6.49, 3.65, 4.29], [10.84, 5.52, 3.88], [6.85, 10.24, 8.0], [0.46, 5.25, 6.61], [3.41, 5.35, 7.7], [2.84, 2.96, 9.64], [4.53, 0.38, 7.02], [3.91, 2.99, 5.82], [11.59, 8.33, 2.52]]}}, "density": {"method": "The volume that VASP's r²SCAN+rVV10 gave after the learned potential's quench.", "known_error": "It was 4% from the measured density (root mean square) in 45 oxide glasses and dense films.", "g_per_cm3": 2.34}, "thermal_conductivity": {"method": "Calculated by the harmonic theory of Allen and Feldman, in r²SCAN+rVV10 without spin, by our plane-wave PAW DFT code. That relaxed the cell's atoms again at its volume, to 0.003 eV/Å, and found its force constants by perturbation theory, at 500 eV and Γ. They were interpolated to 4×4×4 wavevectors, with the long-ranged forces of the Born charges. A mode's diffusivity sums its couplings to the others by the heat flux, and we gave that sum's delta function a Gaussian's standard deviation of 1.3 meV, which is four spacings of the lower half of the modes. The modes have Bose–Einstein statistics, and the structure is frozen at every temperature. Anharmonicity, the long free paths of sound waves, any electrons' heat and a film's interfaces are left out.", "known_error": "It usually reads low, and it failed its check on films. For about 55 bulk oxide glasses at room temperature, it gave a median 0.8 of the measured value, and 0.65 to 1.1 for eight in ten. About a quarter of those were measured as diffusivities, which we multiplied by our own heat capacities. For 19 oxide and nitride films the median was 0.8 too, but that range was 0.5 to 1.6, and it predicted the changes between one laboratory's films no better than assuming none. In–Zn and In–Ga–Zn oxides read 0.45 to 0.75, and no oxide of Hf or Zr could be checked. Other temperatures are nearly unchecked, and the cold values can be much lower still, as Si₃N₄'s was at 100 K.", "cautions": ["Some of these results are doubtful; see the notes after them."], "at_300_k_w_per_m_k": 0.588, "along_x_y_and_z_at_300_k_w_per_m_k": [0.599, 0.522, 0.642], "by_temperature_w_per_m_k": {"100 K": 0.347, "150 K": 0.442, "200 K": 0.506, "250 K": 0.552, "300 K": 0.588, "400 K": 0.637, "500 K": 0.669, "600 K": 0.69}, "notes_on_the_results": {"cautions": ["In this cell, some interpolated modes away from Γ are imaginary, and are left out."]}}, "dielectric_response": {"method": "Perturbation theory in r²SCAN+rVV10 by our DFT code, on a shifted 2×2×2 mesh, with the ions' part from the harmonic modes at Γ. One soft mode can dominate that part in a cell.", "known_error": "These weren't themselves checked against measurements. In 356 oxide cells both constants were a median 2% above those of a method in VASP, whose static constant erred by about 25% against measured oxides. That one was 1.6 to 1.8 times too high for five of nine films with much La or Zr, and only 0.4 to 0.6 of the four highest measured constants, those of Nb₂O₅, SrTa₂O₆, LaLuO₃ and a bismuth borate.", "electronic_dielectric_constant": 2.19, "static_dielectric_constant": 6.01, "mean_born_charges_e": {"K": 1.18, "Na": 1.06, "O": -1.56, "P": 3.27, "Si": 3.06}}, "run_times": ["r²SCAN+rVV10 relaxation, perturbation theory with a field and Allen–Feldman sums in our DFT code (102 atoms): 623 s on 16 vCPUs (AMD EPYC)."]}